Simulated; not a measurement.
{"formula": "Na3La3ZrTe8", "space_group": "R-3m", "property": "relaxed structure and formation energy", "method": {"name": "r²SCAN+rVV10", "program": "dft"}, "notes": ["A learned potential took the relaxation's first steps, and DFT finished it. No distortion of lower symmetry was looked for, except any that an order of spins or orbitals brings, so the crystal may be unstable against one.", "The values with spin–orbit coupling rest on a further run, with no atom moved. All the others leave it out.", "The hull is built from a list of measured and predicted phases of these elements, in the same method. Most of those were relaxed by a learned potential and then loosely by DFT, which in a few left the potential's cell as it was.", "In our tests the cohesive energies of 22 transition metals missed by 0.4 eV per atom on average, and a compound carries its elements' errors in proportion.", "A label such as Te1 counts that element's sites, in the structure's order.", "Our list of phases has no other structure of this formula, so none was compared.", "The gap in r²SCAN+rVV10 is typically 20 to 30% too narrow, by our tests.", "With spin–orbit coupling a gap in r²SCAN+rVV10 is usually too narrow, so it needn't be nearer the real one than the gap without."], "values": {"formation_energy_eV_per_atom": -1.491, "energy_above_hull_meV_per_atom": 36, "cohesive_energy_eV_per_atom": 4.3, "band_gap_eV": 1.29, "gap_is_direct": true, "least_direct_gap_eV": 1.29, "density_g_per_cm3": 5.04, "volume_Å3_per_atom": 35.08, "magnetic_order": "none", "formation_energy_with_spin_orbit_eV_per_atom": -1.485, "band_gap_with_spin_orbit_eV": 1.03, "least_direct_gap_with_spin_orbit_eV": 1.03, "dimensions_of_bonding": 3, "is_polar": false, "nearest_neighbours_Å": {"Zr–Te": 2.96, "La–Te": 3.2, "Na–Te": 3.21}, "neighbours": {"Na": "6 Te at 3.21 Å [NaTe₆ octahedron, angles 81 to 99°]", "La": "6 Te (2 at 3.20 and 4 at 3.22 Å) [LaTe₆ octahedron, angles 82 to 98°]", "Zr": "6 Te at 2.96 Å [ZrTe₆ octahedron]", "Te1": "3 La at 3.20 Å and 3 Na at 3.21 Å", "Te2": "1 Zr at 2.96 Å, 2 Na at 3.21 Å and 2 La at 3.22 Å"}, "lowest_mixture_of_other_formulas": [{"formula": "NaLaTe2", "space_group": "R-3m", "share_of_atoms": 0.8, "formation_energy_eV_per_atom": -1.645, "structure_is_by_analogy": true}, {"formula": "ZrTe2", "space_group": "P-3m1", "share_of_atoms": 0.2, "formation_energy_eV_per_atom": -1.057, "structure_is_from": "the Materials Project"}], "energy_above_that_mixture_meV_per_atom": 36}, "structure": {"cell": {"a": 9.051, "c": 22.249}, "sites": [["Na", "9d", 0.5, 0, 0.5], ["La", "9e", 0.5, 0, 0], ["Zr", "3a", 0, 0, 0], ["Te", "6c", 0, 0, 0.2502], ["Te", "18h", 0.154, 0.846, 0.0773]], "relaxed_in": "r²SCAN+rVV10", "before_relaxation": {"source": "a calculated one from the Alexandria database", "space_group": "R-3m", "cell": {"a": 9.099, "c": 22.778}, "sites": [["Na", "9d", 0.5, 0, 0.5], ["La", "9e", 0.5, 0, 0], ["Zr", "3a", 0, 0, 0], ["Te", "6c", 0, 0, 0.2518], ["Te", "18h", 0.1539, 0.8461, 0.0756]]}}, "notes_on_the_results": {"notes": ["Through its 6 Te, Na shares edges with 4 Na, 4 La and 2 Zr, and corners with 6 La. Through its 6 Te, La shares edges with 4 Na, 4 La and 2 Zr, and corners with 6 Na. Through its 6 Te, Zr shares edges with 6 Na and 6 La.", "The formation energy is relative to bcc Na, double hcp La, ω-Zr (lower in r²SCAN+rVV10 than its usual form) and trigonal Te.", "No moments survive from a start with parallel spins.", "The band gap is direct, at Γ."], "on_the_method": {"known_error": "On compounds with a large volume per atom in our tests, it missed measured formation enthalpies by 0.06 eV per atom and volumes by 1.7% on average. Its competing phases and elements may have used any of our builds. Put on one zero, their energies agreed within 0.13 meV per atom in nine of ten, but about one magnetic run in fifty ended in another state."}}, "run_times": {"relaxation_and_ground_state": ["The learned potential PET-MAD, first guess at the structure, which DFT may not use (15 atoms): 8 s on 4 vCPUs (Intel Xeon).", "r²SCAN+rVV10 single point, 2 runs (15 atoms, 16 k-points): 12 s and 22 s (spin-polarised) on 4 vCPUs (Intel Xeon).", "r²SCAN+rVV10 relaxation (15 atoms, 16 k-points, 6 steps): 27 s on 4 vCPUs (Intel Xeon).", "r²SCAN+rVV10 relaxation (15 atoms, 4×4×4 k-mesh, 2 steps): 13 s on 16 vCPUs (Intel Xeon).", "r²SCAN+rVV10 single point with band energies (15 atoms, 16 k-points, bands at 35 k-points): 23 s on 16 vCPUs (Intel Xeon).", "r²SCAN+rVV10 single point with band energies (15 atoms, 16 k-points, bands at 3 k-points): 10 s on 4 vCPUs (Intel Xeon).", "r²SCAN+rVV10+SOC single point with band energies, 2 runs (15 atoms, 16 k-points): 16 s (bands at 8 k-points) and 29 s (with a search for the band edges over many further k-points) on 16 vCPUs (Intel Xeon).", "Together these used 27 vCPU-minutes."]}}